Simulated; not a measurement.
{"material": "amorphous Hf₀.₉Al₀.₁O₁.₁₉N₀.₅₁ on monolayer MoS₂", "family": "amorphous insulators on monolayer channels", "design": {"channel": "MoS2", "host": "Hf", "guest": "Al", "share": 0.1, "nitrogen": 0.3}, "what": "one periodic stack of amorphous Hf₀.₉Al₀.₁O₁.₁₉N₀.₅₁ and monolayer MoS₂, with two interfaces", "formula": "Al4Hf37Mo12H8N22O51S24", "method": "A stack is periodic, with one perfect trigonal prismatic sheet of 12 formula units between the two faces of a film of the insulator. The film was melted and quenched alone by the learned potential PET-MAD, with every mass set to 25 u, and four hydrogens on each face, which extra anions balance (two H₂O in an oxide). Restraints kept it within 21 Å, the anions apart, and each hydrogen on an anion near its face. That potential, with D3's dispersion, laid the sheet on the film and set the stack's height. Then r²SCAN+rVV10 relaxed its atoms for up to about eight steps at Γ, and r²SCAN at one other k-point lined up the sheet and the film's middle by the potentials at their atoms. The insulator's edges are medians over 6 cells of the glass alone, which PET-MAD quenched and r²SCAN relaxed. They are from PBE0 with 1/ε∞ of exact exchange, in one snapshot of PET-MAD's zero-point and 300 K vibrations. The sheet is cut from the 2H crystal, as r²SCAN+rVV10 relaxes that. Its edges are the free sheet's in HSE06, each moved as spin–orbit coupling moves r²SCAN's. The code is our DFT code, but for the crystal, the spin–orbit shifts and the glass's ε∞, which are VASP's.", "check_against_measurements": {"summary": "This method failed its check, against 20 barriers for holes by photoemission on MoS₂ and WS₂ of one or more layers. A change of insulator was 1.31 eV off (root mean square), where 0.5 was allowed and predicting no change gives 1.28. The values were 1.0 eV off, and the worst, one each of TiO₂ and ZnO, 2.5 eV. Three changes of channel on silica were 0.95 eV off, against 0.57. Six conduction edges by internal photoemission were from 0.4 eV too low to 1.4 eV too high. These figures are from before hydrogen was tethered to the anions in the melt. The channel's gap, which the barrier for electrons subtracts, is unchecked, as are the density, the permittivity and the bonds.", "properties": {}}, "caveats": ["The barriers rest on the dipoles of the film's faces, which the potential and the assumed amount of hydrogen set, and the standard errors leave that out. The potential feels no long-range field, and nothing keeps a film unpolarised. So a stack's barriers are for the film's middle, between faces whose own can differ by 2 eV. An insulator that is grown on a sheet may meet it quite differently, and its screening of the sheet's gap isn't included.", "A stack has a gap if r²SCAN gives it over 0.3 eV at its one k-point. The others are averaged in, and the mean is unsound if they are the majority.", "By our own rule, a cell is partly crystallised if its cations' strongest Bragg peak is over half a perfect crystal's. Glassy ones have 0.15 to 0.4 of it, and some lie between.", "The hybrid's gaps of these glasses can miss those of real films by about 2 eV either way. Silica's is 9.9 eV against a measured 8.9 (Afanas'ev and Stesmans, 2000).", "The quick quench leaves defects in some films, such as molecules of water, or silicon with under four anions."], "against_photoemission": "This very pair wasn't compared. In the check's HfO₂ on multilayer MoS₂, the barrier for holes is 0.19 eV above the median of 2 series of measurements (whose values span 0.2 eV). Nitrogen moves the valence edge, and this design may miss by another amount.", "this_stack": {"electron_barrier_ev": 1.812, "hole_barrier_ev": 0.48, "r2scan_gap_at_one_k_point_ev": 2.009}, "mean_of_all_stacks": {"electron_barrier_ev": 1.854, "hole_barrier_ev": 0.437, "percent_with_a_gap": 100.0}, "partly_crystallised": false, "strongest_bragg_peak_of_the_cations": 0.294, "closest_pair_across_without_hydrogen": {"atoms": "S–O", "angstrom": 3.0}, "hydrogens_on_no_anion": 0, "oxygens_with_two_or_more_hydrogens": 0, "quench_ps": 13.8, "structure_from_learned_potential": {"lattice_angstrom": [[11.0, 0.0, 0.0], [-5.5, 9.526, 0.0], [0.0, 0.0, 23.786]], "sites_fractional": [["Mo", 0.1564, 0.6592, 0.0617], ["S", 0.8225, 0.3256, 0.9975], ["S", 0.8228, 0.3262, 0.127], ["Mo", 0.3221, 0.9912, 0.061], ["S", 0.9898, 0.6591, 0.9962], ["S", 0.9899, 0.6598, 0.127], ["Mo", 0.1559, 0.1583, 0.0622], ["S", 0.8236, 0.8267, 0.9961], ["S", 0.823, 0.8259, 0.1267], ["Mo", 0.3233, 0.4935, 0.0617], ["S", 0.9902, 0.1578, 0.9973], ["S", 0.9898, 0.159, 0.1278], ["Mo", 0.4897, 0.8257, 0.0614], ["S", 0.1569, 0.4931, 0.9969], ["S", 0.1573, 0.4935, 0.1272], ["Mo", 0.4893, 0.3258, 0.0613], ["S", 0.1559, 0.9922, 0.9961], ["S", 0.1565, 0.9917, 0.127], ["Mo", 0.6558, 0.6602, 0.0612], ["S", 0.3223, 0.3256, 0.9967], ["S", 0.3232, 0.3266, 0.1268], ["Mo", 0.8235, 0.9926, 0.062], ["S", 0.4895, 0.6598, 0.9959], ["S", 0.4898, 0.6601, 0.1268], ["Mo", 0.6555, 0.1581, 0.0618], ["S", 0.3229, 0.8252, 0.9959], ["S", 0.3233, 0.8261, 0.1267], ["Mo", 0.8229, 0.4934, 0.0617], ["S", 0.4896, 0.1588, 0.9958], ["S", 0.4869, 0.1574, 0.1262], ["Mo", 0.9898, 0.8256, 0.0615], ["S", 0.6561, 0.4934, 0.996], ["S", 0.6553, 0.4943, 0.1265], ["Mo", 0.9907, 0.3256, 0.0623], ["S", 0.6572, 0.9927, 0.9962], ["S", 0.6561, 0.9921, 0.127], ["O", 0.1762, 0.3477, 0.7713], ["N", 0.077, 0.2292, 0.5346], ["O", 0.78, 0.8015, 0.5605], ["O", 0.0123, 0.6018, 0.5105], ["N", 0.0725, 0.0888, 0.2949], ["Hf", 0.2909, 0.9174, 0.3599], ["Hf", 0.3944, 0.5305, 0.4231], ["O", 0.399, 0.4334, 0.5765], ["O", 0.6247, 0.1449, 0.7159], ["O", 0.1016, 0.0454, 0.6951], ["O", 0.3604, 0.3484, 0.384], ["N", 0.5114, 0.7462, 0.4282], ["N", 0.971, 0.4243, 0.4053], ["Hf", 0.3196, 0.8244, 0.703], ["N", 0.7033, 0.1285, 0.6015], ["Hf", 0.6705, 0.9134, 0.608], ["O", 0.6292, 0.8097, 0.8006], ["Hf", 0.8107, 0.6083, 0.3492], ["Hf", 0.4584, 0.2475, 0.414], ["Hf", 0.0158, 0.5724, 0.5967], ["O", 0.4914, 0.3013, 0.841], ["O", 0.2167, 0.7622, 0.2968], ["N", 0.6355, 0.3213, 0.4692], ["O", 0.345, 0.3517, 0.2656], ["O", 0.5134, 0.5363, 0.8579], ["Hf", 0.6848, 0.7173, 0.739], ["O", 0.6907, 0.3537, 0.7751], ["O", 0.4851, 0.8966, 0.6497], ["Hf", 0.9307, 0.2356, 0.5923], ["N", 0.1361, 0.4694, 0.6039], ["O", 0.7898, 0.0179, 0.3416], ["Hf", 0.1062, 0.5555, 0.3409], ["O", 0.8829, 0.7564, 0.6816], ["Al", 0.3012, 0.1683, 0.6858], ["N", 0.8524, 0.1719, 0.7794], ["O", 0.1264, 0.7165, 0.6579], ["Hf", 0.519, 0.1053, 0.6375], ["N", 0.5282, 0.5088, 0.7433], ["Hf", 0.5476, 0.4015, 0.5295], ["O", 0.7425, 0.1538, 0.4237], ["O", 0.7622, 0.0083, 0.5237], ["Hf", 0.8527, 0.4466, 0.4646], ["O", 0.0839, 0.8857, 0.3772], ["O", 0.8737, 0.6335, 0.4291], ["O", 0.6204, 0.4276, 0.3483], ["O", 0.486, 0.2696, 0.664], ["O", 0.2483, 0.8514, 0.5218], ["N", 0.0408, 0.2028, 0.3965], ["Hf", 0.8932, 0.2322, 0.356], ["O", 0.6266, 0.1242, 0.839], ["O", 0.4853, 0.9549, 0.3469], ["Hf", 0.621, 0.9529, 0.3949], ["O", 0.9645, 0.7331, 0.5864], ["Hf", 0.8281, 0.3147, 0.7171], ["N", 0.6711, 0.4991, 0.5957], ["Hf", 0.5097, 0.4671, 0.6525], ["O", 0.4353, 0.9409, 0.7704], ["Al", 0.2371, 0.4158, 0.5551], ["O", 0.1459, 0.0336, 0.5812], ["O", 0.2277, 0.2793, 0.8676], ["O", 0.8842, 0.4852, 0.666], ["Hf", 0.6582, 0.7671, 0.4902], ["Hf", 0.5035, 0.1666, 0.7851], ["Hf", 0.3691, 0.3655, 0.7979], ["N", 0.9932, 0.0132, 0.7977], ["O", 0.0796, 0.9527, 0.4841], ["O", 0.5166, 0.9691, 0.471], ["Hf", 0.2842, 0.0551, 0.519], ["Hf", 0.6447, 0.989, 0.7783], ["Hf", 0.6743, 0.4957, 0.8317], ["N", 0.0439, 0.3647, 0.3007], ["N", 0.8839, 0.3218, 0.5203], ["O", 0.8279, 0.8969, 0.4435], ["Al", 0.7878, 0.6858, 0.6124], ["O", 0.4865, 0.149, 0.5553], ["Hf", 0.365, 0.771, 0.485], ["Hf", 0.9608, 0.0075, 0.5349], ["O", 0.2875, 0.3295, 0.6727], ["Hf", 0.9448, 0.9626, 0.3695], ["Hf", 0.1956, 0.3168, 0.3229], ["N", 0.3124, 0.1593, 0.7646], ["O", 0.6288, 0.3124, 0.2355], ["N", 0.9645, 0.2947, 0.886], ["N", 0.8996, 0.0351, 0.6187], ["O", 0.3612, 0.2558, 0.4882], ["N", 0.2249, 0.7472, 0.4148], ["Hf", 0.818, 0.3134, 0.8436], ["O", 0.9458, 0.5803, 0.3103], ["Hf", 0.4928, 0.3125, 0.2856], ["N", 0.2549, 0.5033, 0.4842], ["O", 0.6312, 0.6911, 0.6514], ["Hf", 0.0362, 0.214, 0.8269], ["O", 0.5181, 0.779, 0.5455], ["Hf", 0.0773, 0.776, 0.4572], ["O", 0.2871, 0.6303, 0.714], ["O", 0.571, 0.5554, 0.4752], ["Hf", 0.0929, 0.8874, 0.6418], ["O", 0.8154, 0.7809, 0.3311], ["Al", 0.138, 0.9985, 0.7665], ["Hf", 0.9301, 0.0771, 0.7043], ["Hf", 0.0547, 0.3309, 0.4643], ["O", 0.7872, 0.4535, 0.8822], ["O", 0.3375, 0.0456, 0.4339], ["N", 0.9739, 0.2746, 0.6797], ["O", 0.126, 0.8329, 0.7534], ["O", 0.398, 0.1439, 0.3332], ["O", 0.723, 0.9322, 0.7059], ["Hf", 0.6679, 0.1459, 0.5114], ["Hf", 0.1841, 0.4338, 0.6885], ["O", 0.2774, 0.5247, 0.3573], ["N", 0.306, 0.9978, 0.6624], ["Hf", 0.95, 0.6446, 0.738], ["O", 0.95, 0.4708, 0.7744], ["N", 0.8144, 0.6672, 0.7863], ["H", 0.1535, 0.7565, 0.2675], ["H", 0.1357, 0.0559, 0.2776], ["H", 0.6975, 0.3222, 0.2083], ["H", 0.0088, 0.0817, 0.2623], ["H", 0.2611, 0.2827, 0.9056], ["H", 0.0192, 0.3453, 0.9208], ["H", 0.9144, 0.9247, 0.8158], ["H", 0.531, 0.6302, 0.8492]]}, "structure_after_r2scan": {"lattice_angstrom": [[11.0, 0.0, 0.0], [-5.5, 9.526, 0.0], [0.0, 0.0, 23.786]], "sites_fractional": [["Mo", 0.128, 0.6349, 0.0665], ["S", 0.7948, 0.3011, 0.0008], ["S", 0.7951, 0.3013, 0.1312], ["Mo", 0.2946, 0.9676, 0.0657], ["S", 0.9617, 0.6347, 0.0004], ["S", 0.961, 0.6347, 0.1321], ["Mo", 0.128, 0.134, 0.0665], ["S", 0.7951, 0.8018, 0.0001], ["S", 0.7944, 0.8009, 0.1316], ["Mo", 0.2955, 0.4685, 0.0666], ["S", 0.9619, 0.1339, 0.001], ["S", 0.9615, 0.1342, 0.1323], ["Mo", 0.4613, 0.8012, 0.0662], ["S", 0.1294, 0.469, 0.0015], ["S", 0.1287, 0.4682, 0.1323], ["Mo", 0.4621, 0.3013, 0.0659], ["S", 0.1277, 0.9679, 0.0003], ["S", 0.1282, 0.9672, 0.1319], ["Mo", 0.6278, 0.6351, 0.0655], ["S", 0.295, 0.3013, 0.0012], ["S", 0.2954, 0.3009, 0.1317], ["Mo", 0.7948, 0.968, 0.0663], ["S", 0.4607, 0.6347, 0.0003], ["S", 0.4621, 0.6351, 0.132], ["Mo", 0.6275, 0.134, 0.066], ["S", 0.2944, 0.8007, 0.0004], ["S", 0.2949, 0.8017, 0.1319], ["Mo", 0.7947, 0.4686, 0.0659], ["S", 0.4616, 0.1345, 1.0], ["S", 0.4601, 0.1334, 0.1313], ["Mo", 0.9613, 0.801, 0.0661], ["S", 0.6283, 0.4682, 0.9999], ["S", 0.6279, 0.4698, 0.131], ["Mo", 0.9622, 0.301, 0.0664], ["S", 0.6281, 0.9678, 0.0003], ["S", 0.6279, 0.9678, 0.1318], ["O", 0.1812, 0.3489, 0.7691], ["N", 0.0872, 0.2373, 0.5321], ["O", 0.7861, 0.8096, 0.5595], ["O", 0.0181, 0.6038, 0.5094], ["N", 0.0834, 0.096, 0.2938], ["Hf", 0.2942, 0.9251, 0.3578], ["Hf", 0.4089, 0.543, 0.4203], ["O", 0.409, 0.4425, 0.5758], ["O", 0.6368, 0.1537, 0.7147], ["O", 0.1112, 0.0525, 0.6942], ["O", 0.3761, 0.3595, 0.381], ["N", 0.5242, 0.7573, 0.425], ["N", 0.9826, 0.4309, 0.4033], ["Hf", 0.3272, 0.8329, 0.7016], ["N", 0.7126, 0.1332, 0.5992], ["Hf", 0.6786, 0.9205, 0.6073], ["O", 0.6409, 0.8191, 0.799], ["Hf", 0.8216, 0.619, 0.3487], ["Hf", 0.4677, 0.2535, 0.4143], ["Hf", 0.0259, 0.5831, 0.5957], ["O", 0.4991, 0.3083, 0.8389], ["O", 0.2174, 0.7726, 0.2938], ["N", 0.6426, 0.3297, 0.4691], ["O", 0.3528, 0.3623, 0.2637], ["O", 0.5238, 0.5439, 0.8571], ["Hf", 0.6963, 0.726, 0.7378], ["O", 0.6996, 0.3605, 0.7743], ["O", 0.494, 0.9042, 0.6497], ["Hf", 0.9409, 0.2438, 0.59], ["N", 0.1435, 0.476, 0.6019], ["O", 0.7981, 0.0243, 0.342], ["Hf", 0.1157, 0.5644, 0.3392], ["O", 0.8922, 0.7645, 0.68], ["Al", 0.3111, 0.176, 0.6841], ["N", 0.861, 0.1811, 0.7788], ["O", 0.1384, 0.7291, 0.6543], ["Hf", 0.5294, 0.1124, 0.6364], ["N", 0.5381, 0.5168, 0.7425], ["Hf", 0.5593, 0.4185, 0.5273], ["O", 0.7395, 0.1687, 0.4166], ["O", 0.7679, 0.0135, 0.5195], ["Hf", 0.8596, 0.4488, 0.4622], ["O", 0.0884, 0.8895, 0.3761], ["O", 0.8821, 0.638, 0.4282], ["O", 0.6344, 0.4377, 0.348], ["O", 0.4966, 0.2765, 0.6639], ["O", 0.2566, 0.855, 0.5213], ["N", 0.0499, 0.2118, 0.3944], ["Hf", 0.9006, 0.2395, 0.3545], ["O", 0.6331, 0.1313, 0.8381], ["O", 0.4842, 0.9535, 0.3412], ["Hf", 0.6218, 0.9629, 0.3906], ["O", 0.9726, 0.7426, 0.5839], ["Hf", 0.8396, 0.3246, 0.7175], ["N", 0.6812, 0.5059, 0.595], ["Hf", 0.5201, 0.474, 0.6517], ["O", 0.4446, 0.9498, 0.7686], ["Al", 0.2481, 0.4255, 0.5534], ["O", 0.1571, 0.0438, 0.5792], ["O", 0.2362, 0.2922, 0.867], ["O", 0.8972, 0.4938, 0.6652], ["Hf", 0.6705, 0.7859, 0.4883], ["Hf", 0.5118, 0.1732, 0.7827], ["Hf", 0.3773, 0.3727, 0.7965], ["N", 0.0, 0.0176, 0.7964], ["O", 0.0932, 0.9598, 0.4832], ["O", 0.5244, 0.9751, 0.4674], ["Hf", 0.2957, 0.0619, 0.5179], ["Hf", 0.6535, 0.9968, 0.7766], ["Hf", 0.6833, 0.502, 0.8301], ["N", 0.0519, 0.3725, 0.2989], ["N", 0.8907, 0.3217, 0.5158], ["O", 0.8523, 0.9092, 0.4461], ["Al", 0.7961, 0.6947, 0.6105], ["O", 0.4943, 0.1469, 0.554], ["Hf", 0.3716, 0.7765, 0.4835], ["Hf", 0.9714, 0.0162, 0.5307], ["O", 0.2977, 0.3372, 0.6717], ["Hf", 0.9536, 0.9703, 0.3688], ["Hf", 0.2043, 0.3263, 0.3217], ["N", 0.3206, 0.1668, 0.7634], ["O", 0.6182, 0.3073, 0.2341], ["N", 0.965, 0.2891, 0.8866], ["N", 0.9094, 0.042, 0.6163], ["O", 0.3726, 0.2643, 0.4878], ["N", 0.2311, 0.7531, 0.4134], ["Hf", 0.8235, 0.3171, 0.8441], ["O", 0.9539, 0.5886, 0.3087], ["Hf", 0.4967, 0.3221, 0.288], ["N", 0.2704, 0.5154, 0.4823], ["O", 0.6403, 0.6978, 0.6507], ["Hf", 0.043, 0.2168, 0.8257], ["O", 0.526, 0.7898, 0.5442], ["Hf", 0.0841, 0.7801, 0.4572], ["O", 0.2866, 0.6354, 0.7134], ["O", 0.5845, 0.5714, 0.474], ["Hf", 0.1021, 0.898, 0.6392], ["O", 0.8197, 0.7887, 0.3313], ["Al", 0.1465, 0.0052, 0.7652], ["Hf", 0.9393, 0.0836, 0.7014], ["Hf", 0.069, 0.3419, 0.4619], ["O", 0.7931, 0.4581, 0.8819], ["O", 0.3452, 0.0513, 0.4329], ["N", 0.9818, 0.2811, 0.6781], ["O", 0.1362, 0.8397, 0.7522], ["O", 0.4026, 0.1496, 0.3325], ["O", 0.7321, 0.9413, 0.7043], ["Hf", 0.6742, 0.1499, 0.5099], ["Hf", 0.1916, 0.4399, 0.6869], ["O", 0.2861, 0.533, 0.3558], ["N", 0.3159, 0.0068, 0.6614], ["Hf", 0.96, 0.6534, 0.7364], ["O", 0.9585, 0.4803, 0.7744], ["N", 0.8235, 0.6739, 0.7848], ["H", 0.1349, 0.7561, 0.273], ["H", 0.1443, 0.0619, 0.2754], ["H", 0.6982, 0.3101, 0.2166], ["H", 0.0171, 0.09, 0.2625], ["H", 0.2704, 0.293, 0.9045], ["H", 0.0286, 0.3496, 0.9182], ["H", 0.9219, 0.9276, 0.8139], ["H", 0.5418, 0.6381, 0.8484]]}, "definitions": "The barrier for holes is the channel's valence edge less the insulator's, and that for electrons is the insulator's conduction edge less the channel's. By our own rule, the glass's valence edge passes over one filled level for every 20 anions, which in oxides usually puts it 0.2 to 0.7 eV under the highest, and with nitrogen can put it further. Its conduction edge passes over up to as many empty levels that are spread over fewer than ten atoms.", "run_times": ["r²SCAN and HSE06 on the channel in our DFT code, 2 runs (3 to 12 atoms): 8 to 30 s each on 16 vCPUs (AMD EPYC, Intel Xeon).", "melt, quench and vibrations of the glass with PET-MAD, 6 runs (105 atoms): 884 to 3,028 s each on 4 vCPUs (AMD EPYC, Intel Xeon).", "r²SCAN relaxation of the glass in our DFT code, 6 runs (105 atoms): 165 to 512 s each on 16 vCPUs (AMD EPYC, Intel Xeon).", "levels of the glass in our DFT code, once with HSE06 and twice with dielectric-dependent PBE0, 6 runs (105 atoms): 536 to 952 s each on 16 vCPUs (AMD EPYC, Intel Xeon).", "melt and quench of the film with PET-MAD, 16 runs (122 atoms): 1,009 to 1,799 s each on 4 vCPUs (AMD EPYC, Intel Xeon).", "relaxation of the sheet on the film with PET-MAD and D3, 16 runs (158 atoms): 444 to 797 s each on 4 vCPUs (AMD EPYC).", "r²SCAN+rVV10 relaxation of the stack in our DFT code, 16 runs (158 atoms): 113 to 190 s each on 16 vCPUs (AMD EPYC, Intel Xeon)."]}